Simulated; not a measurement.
{"formula": "Na4MnPu3S8", "space_group": "R-3m", "property": "Bader charges", "method": {"name": "r²SCAN, with Bader's analysis of the density", "program": "our DFT code", "known_error": "In our tests on over 100 crystals, our DFT code's and VASP's mean charges of an element differed by 0.01 e in the median, and by about 0.3 e at most, in perchlorates, where our DFT code's match a calculation with all the electrons."}, "notes": ["A Bader charge is not an oxidation state: in a salt it's usually smaller, and in an alloy it also counts how the atoms share the space.", "Our own script averages the atoms' charges, and gives any maximum of the density on a bond between two like atoms of a non-metal or metalloid to those atoms.", "Electrons between the atoms, as in an electride, count as an atom's unless the density has a maximum there.", "The values leave out spin–orbit coupling.", "The remaining notes are on the crystal's structure and ground state.", "A partly filled 5f shell has several states in r²SCAN, and a calculation can end in one that is up to 0.1 eV per atom above the lowest, with another gap and another ranking of the magnetic orders.", "Without a U, r²SCAN can turn an insulating sulfide or selenide with moments into a metal, as r²SCAN did GaV₄S₈ in our tests, though most such metals had no gap in HSE06 either.", "r²SCAN can give a metal moments that are too large, or that the real one lacks, and can choose the wrong order."], "caution": "The crystal's structure or ground state is in some doubt; see the notes after the results.", "values": {"mean_charges_e": {"Na": 0.86, "Mn": 1.3, "Pu": 1.88, "S": -1.3}, "mean_basin_volumes_Å3": {"Na": 9.4, "Mn": 12.5, "Pu": 19.6, "S": 31.6}}, "structure": {"cell": {"a": 7.969, "c": 19.742}, "sites": [["Na", "3a", 0, 0, 0], ["Na", "9e", 0.5, 0, 0], ["Mn", "3b", 0, 0, 0.5], ["Pu", "9d", 0.5, 0, 0.5], ["S", "6c", 0, 0, 0.245], ["S", "18h", 0.1623, 0.8377, 0.5744]], "relaxed_in": "r²SCAN", "starting_structure": "a calculated one from the Alexandria database"}, "ground_state": {"method": "r²SCAN", "program": "our DFT code", "energy_above_hull_meV_per_atom": 6, "magnetic_order": "ferrimagnetic", "kind_of_order_is_decided_in_this_method": false}, "notes_on_the_results": {"notes": ["The remaining notes are on the crystal's structure and ground state.", "The ground state's moments on plutonium are the spins alone, without the orbital moments that spin–orbit coupling brings. The real moments on plutonium, and their order, may be quite different, or they may vanish.", "The magnetic order is undecided, since the lowest states are too close to rank with confidence.", "The Mn ions lie on a symmetry axis and, by a rough count from the net moment, may have their d level partly filled. Uniform strains that split it led to no clearly lower state, but no run started from a Jahn–Teller distortion that alternates from ion to ion. So r²SCAN could have missed a gap that needs such a distortion, or an order of the orbitals or charges.", "The ground state's Fermi level lies less than 0.1 eV below a gap of about 0.4 eV, with 1 hole between them for every 16 atoms. r²SCAN puts the filled 5f levels of plutonium too high and the empty ones too low, which can close a gap, and then makes its magnetic order unreliable.", "Spin–orbit coupling takes the ground state's density of states at the Fermi level from 0.50 to 0.61 per eV per atom."]}, "run_times": {"this_property": ["Our DFT code, r²SCAN single point with Bader charges (16 atoms, 784 k-points, spin-polarised): 2.1 min on 16 vCPUs (Intel Xeon)."]}}